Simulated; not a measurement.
{"formula": "K3PaGe2Te6", "space_group": "C2/m", "property": "refractive index and optical absorption", "method": {"name": "r²SCAN+rVV10 by independent particles, moved to HSE06's gap, without excitons, local fields, phonons or spin–orbit coupling", "program": "dft", "known_error": "In our tests on 54 crystals with direct gaps over 1.2 eV, it missed the refractive index measured below the gap by 3% on average, while Abbe numbers were about a quarter too high, and absorption near the edge was often only half the measured."}, "notes": ["If p, d or f levels of Pa and Te form a band edge, spin–orbit coupling mixes them, which can brighten a weak or forbidden transition, though not one that parity forbids, and can shrink the spread between polarisations. r²SCAN+rVV10 misplaces the f levels of Pa, so the transitions from or to them are unreliable.", "The onsets share the error of HSE06's gap. In our three tests on gaps that end in an empty f level, HSE06 without spin–orbit coupling lay 0 to 1.1 eV above the measured optical gap.", "Coordinates of k are in the reciprocal axes of the conventional cell.", "The remaining notes are on the crystal's structure and ground state.", "Few compounds of Pa have been made, so a missing competing phase is likelier than usual.", "Without spin–orbit coupling, a narrow gap in r²SCAN+rVV10 of a compound of Sb, Te, Hg or Tl can be too wide as well as too narrow.", "With spin–orbit coupling a gap in r²SCAN+rVV10 is usually too narrow, so it needn't be nearer the real one than the gap without."], "caution": "Some of these results are doubtful; see the notes after them.", "structure": {"cell": {"a": 7.675, "b": 13.291, "c": 8.369, "beta": 107.77}, "sites": [["K", "2a", 0, 0, 0], ["K", "4g", 0, 0.3314, 0], ["Pa", "2d", 0, 0.5, 0.5], ["Ge", "4h", 0, 0.1663, 0.5], ["Te", "4i", 0.2354, 0, 0.7016], ["Te", "8j", 0.2329, 0.334, 0.7011]], "relaxed_in": "r²SCAN+rVV10", "starting_structure": "a calculated one from the Alexandria database"}, "values": {"refractive_index_at_long_wavelengths": 2.94, "electronic_permittivity": 8.67, "refractive_index_at_589_nm": 3.71, "refractive_index_at_589_nm_by_polarisation": {"perpendicular to the ab plane": 2.85, "along a": 4.08, "along b": 4.08}, "birefringence_at_long_wavelengths": 0.522, "birefringence_at_589_nm": 1.234, "abbe_number": null, "onset_of_direct_absorption_at_1_per_μm_eV": 2.08, "onset_above_band_gap_eV": 0.25, "onset_of_direct_absorption_at_10_per_μm_eV": 2.29, "direct_absorption_at_589_nm_per_μm": 1.4, "efficiency_of_an_ideal_solar_cell_0.5_μm_thick_by_direct_absorption_percent": 19.0}, "ground_state": {"method": "r²SCAN+rVV10", "program": "dft", "energy_above_hull_meV_per_atom": 20, "magnetic_order": "none"}, "notes_on_the_results": {"notes": ["Every transition is moved up by 0.69 eV, which makes the least direct gap 1.89 eV, as in HSE06. The band gap in HSE06 is 1.83 eV, and without phonons nothing is absorbed between the two.", "The transition across r²SCAN+rVV10's least direct gap, at the zone-boundary point k = (0, 0, 0.5), is forbidden or nearly so: its Kane energy 2|p|²/m is under 0.01 eV. The first transition at that point whose mean Kane energy is 1 eV or more lies 1.65 eV higher.", "Some polarisation reaches 1 per μm at 2.05 eV, and at 2.37 eV all of them do, a spread of 0.32 eV. The first polarisation lies along a and the last perpendicular to the ab plane, 90° apart.", "Up to 9 eV, the mean ε₂, smoothed by 0.1 eV, has peaks of 13 at 3.3 eV, 15 at 4.6 eV and 6.0 at 6.5 eV.", "Light of 589 nm lies above the direct gap, so the index there is the real part of a complex one, which we haven't tested and which can change fast with the wavelength. The mean index rises by 0.0686 from 656 to 486 nm, for an Abbe number of 39.7, which doesn't count, since the crystal absorbs at or near those wavelengths.", "Sunlight (AM1.5G) offers 19.0 mA/cm² above the band gap of 1.83 eV, of which a film 500 nm thick on a mirror, with no reflection at its front, absorbs 13.6 by direct transitions. With only the radiative loss of a perfect absorber with that gap, a film's efficiency would be 19.0%.", "Spin–orbit coupling, which is left out, narrows the least direct gap by 0.15 eV, and may move the onsets by as much."]}, "run_times": {"this_property": ["HSE06 single point with band energies (12 atoms, 36 k-points, bands at 4 k-points): 4.4 min on 16 vCPUs (Intel Xeon).", "r²SCAN+rVV10 single point with independent-particle optics (12 atoms, 45 k-points, 164 bands, k·p interpolation between the k-points): 78 s on 4 vCPUs (AMD EPYC).", "r²SCAN+rVV10 single point with independent-particle optics (12 atoms, 45 k-points, 1 k-point for the optics, 33 empty bands): 41 s on 4 vCPUs (AMD EPYC).", "Together these used 78 vCPU-minutes."]}}